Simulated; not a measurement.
{"film": "amorphous InGaZnO₄ (cooled at 3 K/ps)", "defect": "an oxygen vacancy", "method": "Plane-wave PAW DFT in VASP 6.6.1, with the potentials In_d, Ga_d_GW, Zn, O and H, at 450 eV, in a periodic amorphous cell of about 72 metal atoms, made self-consistent at the one k-point (¼, ¼, ¼). Each run begins with a rough one in PBEsol, which in a charged cell gives a BRMIX warning, as it starts from neutral atoms. Every run is a single point at a structure that r²SCAN relaxed in our DFT code, in a cell that a learned potential had quenched. A defect's structure is a minimum from a search about one site. It needn't be the lowest there, nor its charge the stable one. The cell has one defect for about 100 O, and a uniform background cancels any charge. Its O are matched to the perfect film's by the least movement, which also names any vacant site, and a distance from the defect is from the nearest of that site and its H. The O K edge is the absorption of X-rays by one O's 1s electron, in the dipole approximation, as the mean of three polarisations. The cell is made self-consistent, without spin, with a whole 1s electron or half of one taken from that O and from the cell, in the meta-GGA r²SCAN or LAK. With that density held, the empty levels are found at four special k-points. A line's energy is its level, plus the cost in total energy of the whole hole in the same functional, plus one constant for each method, which puts crystalline ZnO's highest peak at 537.6 eV, the median of seven published spectra, which span 1.1 eV. Lines are Gaussians, 1 eV wide at half height, and there are no vibrations or excitations of a second electron. Everything is for 528 to 548 eV. The edge is where the cross-section first reaches 0.25 Mb, the mean energy is weighted by it, and a peak is a maximum that stands out by 3% of the highest. An initial-state shift is the depth of r²SCAN's 1s level with no hole, less the mean in the perfect cell. For that, the levels of the half of the atoms that lie furthest from the defect are aligned with the perfect cell's. The O is the hydroxyl's, or at a vacancy the one within 4 Å whose level the vacancy changes most, up or down. It's compared with the O at the same site of the perfect film. A film's spectrum would be the mean over all its O. The initial-state shifts aren't corrected for the charged defect's periodic images or background. In, Ga and Zn count as bonded to O within 2.65, 2.35 and 2.5 Å, and to H within 2.45, 2.2 and 2.25, and H to O within 1.3.", "film's_making": "The film is modelled by 8 cubic, periodic and stoichiometric cells of 168 atoms, with no surface and no hydrogen of their own. A learned potential cooled each from a melt, at 3 K/ps from 1,900 to 700 K, at no pressure. r²SCAN relaxed the cells to zero pressure, though a cube keeps a shear stress of about 1 GPa, and aged them: it put a vacancy (neutral, and +2) or a proton at each O, or a hydride beside each metal atom, relaxed, undid that and relaxed again, and kept any form that was over 0.04 eV lower with no O–O or metal–metal bond. A wider search can still find lower ones. A sputtered or ALD film isn't made so, and its structure may differ.", "known_errors": "At three sites in r²SCAN with a whole hole, a 3×3×3 mesh in place of the four k-points changed the cross-section by 1% on average, and moved the edge and peaks by at most 0.1 eV, though a faint peak can come or go. No larger cell was tried, and no second code has repeated a spectrum.", "lab_check": "Six measured peaks of crystalline β-Ga₂O₃, In₂O₃ and Mg(OH)₂ were compared with our nearest ones. On the scale that we had fixed beforehand, from the highest peaks of ZnO and MgO, r²SCAN's with a whole hole were 1.0 eV off on average, or 30% of the peaks' spacing, which misses our bar of 15%. That matched different peaks of MgO, so after seeing the spectra we set the scale here on ZnO alone. On it the miss is 0.5 eV (15%) with a whole hole in either functional, which is no fresh test. Half a hole does as well on the oxides, but gives no separate first peak in the hydroxide. The heights weren't checked, and we found no measured spectrum of a film like these or of a defect.", "series": "O K edges: oxygen vacancies in amorphous InGaZnO₄ (cooled at 3 K/ps)", "cell": {"name": "cell 5, site 91", "atoms_with_no_defect": "In24 Ga24 Zn24 O96", "side_Å": 12.88, "film's_density_g/cm³": 5.88}, "charge": "+2", "metals_about_the_vacant_site_in_the_perfect_film": "InGaZn", "atoms_within_4_Å_of_the_defect_or_described_below,_by_their_numbers_in_this_cell,_xyz_in_Å": "the vacant site: 0.00 0.00 0.00; Zn 49: 0.59 1.11 1.92; O 145: -0.46 2.43 1.06; Zn 57: 0.87 -1.91 1.90; O 159: -1.01 -2.62 0.74; O 166: -2.40 -0.09 1.66; O 123: 0.12 -0.36 2.96; Ga 42: 2.12 -1.59 -1.47; Ga 33: -2.52 -1.58 0.60; O 147: 0.47 -2.13 -2.21; O 105: 2.36 0.15 -2.07; O 82: 1.70 -2.69 0.04; In 12: -0.49 3.05 -0.94; O 141: -2.36 1.98 -0.99; O 125: -2.93 -1.36 -1.17; Zn 53: -2.95 1.57 0.86; Zn 59: -2.73 0.27 -2.13; O 138: 2.31 2.61 -0.81; O 139: 2.49 1.59 2.18; Ga 37: -0.30 -1.25 -3.60; O 84: 3.84 -0.41 -0.04; O 104: -0.03 2.61 -2.86; In 11: -0.09 -3.78 -0.99; O 144: -1.50 0.12 -3.61; Ga 43: 3.63 1.23 -0.94", "O": "atom 139", "is": "the most changed O within 4 Å", "neighbours_(and_how_many_O_each_metal_has)": "Ga at 1.92 Å (5 O), Zn at 1.97 Å (3 O), In at 2.30 Å (5 O), In at 2.37 Å (6 O)", "from_the_defect_Å": 3.67, "in_the_perfect_film": "Ga at 1.85 Å (5 O), Zn at 1.92 Å (4 O), In at 2.22 Å (6 O)", "moved_from_there_Å": 0.25, "initial-state_shift_in_r²SCAN_eV": 0.78, "of_which_the_change_from_the_perfect_film_eV": 0.75, "absorption_in_the_perfect_film": {"cross-section_in_Mb_at_every_0.5_eV_from_528_eV": {"r²SCAN, whole hole": "0.00 0.00 0.00 0.00 0.00 0.01 0.04 0.11 0.26 0.42 0.65 1.06 1.40 1.29 0.98 0.74 0.69 0.76 0.75 0.71 0.65 0.56 0.48 0.41 0.40 0.40 0.40 0.42 0.42 0.40 0.38 0.36 0.40 0.44 0.40 0.35 0.34 0.34 0.32 0.30 0.31", "r²SCAN, half a hole": "0.00 0.00 0.00 0.00 0.01 0.03 0.08 0.17 0.25 0.33 0.51 0.87 1.28 1.37 1.15 0.96 0.94 0.99 0.99 0.95 0.87 0.74 0.57 0.51 0.53 0.53 0.54 0.54 0.52 0.48 0.44 0.46 0.51 0.49 0.44 0.41 0.40 0.38 0.35 0.34 0.35", "LAK, whole hole": "0.00 0.00 0.00 0.00 0.00 0.01 0.04 0.12 0.26 0.42 0.66 1.07 1.41 1.27 0.94 0.72 0.67 0.72 0.70 0.68 0.63 0.56 0.48 0.40 0.38 0.40 0.40 0.41 0.42 0.39 0.36 0.35 0.38 0.42 0.39 0.34 0.33 0.34 0.32 0.30 0.30"}, "peaks_in_eV_(and_Mb)": {"r²SCAN, whole hole": "534.1 (1.42), 536.7 (0.77), 544.5 (0.44)", "r²SCAN, half a hole": "534.3 (1.39), 536.8 (1.00), 544.1 (0.51)", "LAK, whole hole": "534.1 (1.42), 536.6 (0.72), 544.5 (0.42)"}, "edge_eV": {"r²SCAN, whole hole": 531.98, "r²SCAN, half a hole": 531.99, "LAK, whole hole": 531.96}, "mean_energy_eV": {"r²SCAN, whole hole": 538.3, "r²SCAN, half a hole": 538.54, "LAK, whole hole": 538.27}}, "absorption_with_the_defect": {"cross-section_in_Mb_at_every_0.5_eV_from_528_eV": {"r²SCAN, whole hole": "0.00 0.00 0.00 0.00 0.00 0.00 0.02 0.06 0.17 0.41 0.66 1.00 1.49 1.54 1.19 0.80 0.59 0.61 0.70 0.75 0.73 0.65 0.58 0.49 0.44 0.42 0.40 0.40 0.40 0.36 0.34 0.31 0.29 0.31 0.36 0.38 0.36 0.32 0.31 0.30 0.31", "r²SCAN, half a hole": "0.00 0.00 0.00 0.00 0.00 0.01 0.04 0.11 0.25 0.38 0.52 0.83 1.26 1.58 1.49 1.06 0.83 0.86 0.94 0.97 0.91 0.84 0.72 0.61 0.57 0.55 0.55 0.56 0.51 0.46 0.40 0.34 0.36 0.41 0.45 0.42 0.38 0.36 0.34 0.34 0.35", "LAK, whole hole": "0.00 0.00 0.00 0.00 0.00 0.00 0.02 0.07 0.21 0.45 0.65 0.94 1.40 1.55 1.23 0.79 0.57 0.58 0.65 0.69 0.69 0.62 0.55 0.47 0.41 0.40 0.39 0.40 0.40 0.36 0.33 0.30 0.28 0.30 0.34 0.37 0.35 0.31 0.30 0.30 0.31"}, "peaks_in_eV_(and_Mb)": {"r²SCAN, whole hole": "534.3 (1.60), 537.6 (0.75), 545.5 (0.38)", "r²SCAN, half a hole": "534.6 (1.61), 537.4 (0.97), 545.0 (0.45)", "LAK, whole hole": "534.4 (1.56), 537.7 (0.70), 545.5 (0.37)"}, "edge_eV": {"r²SCAN, whole hole": 532.2, "r²SCAN, half a hole": 532.0, "LAK, whole hole": 532.1}, "mean_energy_eV": {"r²SCAN, whole hole": 538.17, "r²SCAN, half a hole": 538.4, "LAK, whole hole": 538.14}}, "change_from_the_perfect_film_eV": {"edge": {"r²SCAN, whole hole": 0.21, "r²SCAN, half a hole": 0.0, "LAK, whole hole": 0.14}, "mean energy": {"r²SCAN, whole hole": -0.13, "r²SCAN, half a hole": -0.14, "LAK, whole hole": -0.13}}, "run_times": ["r²SCAN ground state, with core levels and field gradients, in VASP, 2 runs (167 to 168 atoms): 688 to 863 s each on 16 vCPUs (AMD EPYC).", "r²SCAN single point with a core hole, and its absorption at that density, in VASP, 2 runs (167 to 168 atoms): 2,233 to 2,600 s each on 16 vCPUs (AMD EPYC, Intel Xeon).", "r²SCAN single point with half a core hole, and its absorption at that density, in VASP, 2 runs (167 to 168 atoms): 2,282 to 3,302 s each on 16 vCPUs (AMD EPYC, Intel Xeon).", "LAK single point with a core hole, and its absorption at that density, in VASP, 2 runs (167 to 168 atoms): 2,348 to 3,389 s each on 16 vCPUs (AMD EPYC, Intel Xeon).", "LAK ground state, with core levels and field gradients, in VASP, 2 runs (167 to 168 atoms): 890 to 1,425 s each on 16 vCPUs (Intel Xeon)."]}